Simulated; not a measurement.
{"formula": "Rb2KInBr4", "space_group": "P2/m", "property": "band gap", "method": {"name": "HSE06, without phonons or spin–orbit coupling, but for the values that name the coupling", "program": "dft", "known_error": "In our tests on 31 oxides and halides of Zn, Cd, Ga, In, Ge, Sn or Sb, HSE06's gap was nearly always narrower than the measured one, by 0.55 eV on average."}, "notes": ["Coordinates of k are in the reciprocal axes of the conventional cell."], "values": {"band_gap_eV": 3.83, "gap_type": "indirect", "valence_top_at": "zone-boundary point k = (0.5, 0.5, 0)", "conduction_bottom_at": "zone-boundary point k = (0.5, 0, 0)", "least_direct_gap_eV": 3.93, "least_direct_gap_at": "zone-boundary point k = (0.5, 0, 0)", "band_gap_with_spin_orbit_eV": 3.8}, "structure": {"cell": {"a": 8.177, "b": 4.74, "c": 8.237, "beta": 109.44}, "sites": [["Rb", "1a", 0, 0, 0], ["Rb", "1f", 0, 0.5, 0.5], ["K", "1e", 0.5, 0.5, 0], ["In", "1g", 0.5, 0, 0.5], ["Br", "2m", 0.2621, 0, 0.7558], ["Br", "2n", 0.2604, 0.5, 0.251]], "relaxed_in": "r²SCAN+rVV10", "starting_structure": "a calculated one from the Alexandria database"}, "ground_state": {"method": "r²SCAN+rVV10", "program": "dft", "energy_above_hull_meV_per_atom": 31, "band_gap_eV": 3.31, "magnetic_order": "none"}, "notes_on_the_results": {"notes": ["The gap with spin–orbit coupling is HSE06's, less the 0.03 eV that the coupling takes from the gap in r²SCAN on this structure."]}, "run_times": {"this_property": ["HSE06 single point with band energies (8 atoms, 16 k-points, bands at 2 k-points): 6 s on 16 vCPUs (AMD EPYC).", "r²SCAN single point, 2 runs (8 atoms): 10 s (120 k-points) and 12 s (32 k-points) on 4 vCPUs (Intel Xeon).", "r²SCAN single point with band energies (8 atoms, 32 k-points, bands at 96 k-points): 13 s on 16 vCPUs (Intel Xeon).", "r²SCAN single point with band energies (8 atoms, 32 k-points, bands at 56 k-points): 25 s on 4 vCPUs (Intel Xeon).", "r²SCAN+SOC single point with band energies (8 atoms, 32 k-points, with a search for the band edges over many further k-points): 17 s on 16 vCPUs (Intel Xeon).", "Together these used 13 vCPU-minutes.", "Of these, the runs added for a study of the band edges with spin–orbit coupling (methods run: r²SCAN, r²SCAN+SOC) used 11 vCPU-minutes.", "A calculation may also rest on runs that weren't added for it."]}}